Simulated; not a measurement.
{"series": "A free film of a compound in the phase tetragonal (P4₂/nmc) with (101) faces, 2 layers of cations thick, at its crystal's own lattice, bare", "what_changes": "the compound", "about": "These values are gathered from the members' own records, and the series may have further members that aren't given here. A pair of members is compared in the methods that have both. The methods disagree on it if two put it in opposite orders, each by more than any stated margin, and it's otherwise too close to tell if one is within that margin. Signs are counted likewise. A percentage is null where the mean size is within the margin. Agreement between methods doesn't show that they're right.", "quantities": [{"quantity": "the mean surface energy of its two faces, in J/m²", "methods_and_checks": ["Single points, in VASP unless another code is named, on r²SCAN+rVV10 structures that the learned potential PET-MAD searched, at 0 K with static nuclei. One-shot HSE06 is HSE06's energy and levels on r²SCAN+rVV10's orbitals, without self-consistency. r²SCAN+rVV10's bare surface energies, as means over Wulff shapes, against 17 measured on oxides, nearly all by calorimetry on powders: 28% off on average (our mark is 25%), and 7 are too large in size; the changes between them are 79% off (mark 50%), and 37 of 49 go the right way. This missed our marks. The measurements disagree too: monoclinic ZrO2 has 3.45 J/m² by its heat of solution (Radha et al., 2009), and 1.93 by that of adsorbing water (Drazin and Castro, 2015). r²SCAN+rVV10's shifts of the outer atoms, against 18 from diffraction on TiO2, Al2O3, MgO and ZnO: 64% off on average (our mark is 40%), and 12 are too large in size; 16 of 18 have the right sign. This missed our marks. A search with twice the effort, from another seed, found a lower form, by over 0.02 J/m², in 0 of 40 bare films that keep their phase. The largest gain was 0.00 J/m², or 0% of their mean surface energy. The records give the forms so found, but a film with no such start may have missed as much."], "members": [{"member": "HfO2", "r²SCAN+rVV10": 1.478, "r²SCAN": 1.249, "PBEsol": 1.178, "LDA": 1.413, "one-shot HSE06": 1.14, "HSE06": 1.137}, {"member": "ZrO2", "r²SCAN+rVV10": 1.393, "r²SCAN": 1.182, "PBEsol": 1.139, "LDA": 1.363, "one-shot HSE06": 1.107, "HSE06": 1.105}, {"member": "Hf0.5Zr0.5O2", "r²SCAN+rVV10": 1.434, "r²SCAN": 1.214, "PBEsol": 1.159, "LDA": 1.387, "one-shot HSE06": 1.123, "HSE06": 1.12}], "agreement": {"margin": 0.02, "all methods": {"on_each_member's_sign": {"agree": 3, "disagree": 0}, "on_each_pair's_order": {"agree": 1, "disagree": 0, "too_close_to_tell": 2}}, "r²SCAN against r²SCAN+rVV10": {"on_each_member's_sign": {"agree": 3, "disagree": 0}, "on_each_pair's_order": {"agree": 3, "disagree": 0}, "mean_difference": -0.22, "mean_absolute_difference_as_percent_of_the_mean_size": 15.3, "mean_absolute_difference_in_changes_between_members_as_percent_of_their_mean_size": 21.2}, "PBEsol against r²SCAN+rVV10": {"on_each_member's_sign": {"agree": 3, "disagree": 0}, "on_each_pair's_order": {"agree": 1, "disagree": 0, "too_close_to_tell": 2}, "mean_difference": -0.276, "mean_absolute_difference_as_percent_of_the_mean_size": 19.3, "mean_absolute_difference_in_changes_between_members_as_percent_of_their_mean_size": 54.1}, "LDA against r²SCAN+rVV10": {"on_each_member's_sign": {"agree": 3, "disagree": 0}, "on_each_pair's_order": {"agree": 3, "disagree": 0}, "mean_difference": -0.0473, "mean_absolute_difference_as_percent_of_the_mean_size": 3.3, "mean_absolute_difference_in_changes_between_members_as_percent_of_their_mean_size": 41.2}, "one-shot HSE06 against r²SCAN+rVV10": {"on_each_member's_sign": {"agree": 3, "disagree": 0}, "on_each_pair's_order": {"agree": 1, "disagree": 0, "too_close_to_tell": 2}, "mean_difference": -0.312, "mean_absolute_difference_as_percent_of_the_mean_size": 21.7, "mean_absolute_difference_in_changes_between_members_as_percent_of_their_mean_size": 61.2}, "HSE06 against r²SCAN+rVV10": {"on_each_member's_sign": {"agree": 3, "disagree": 0}, "on_each_pair's_order": {"agree": 1, "disagree": 0, "too_close_to_tell": 2}, "mean_difference": -0.314, "mean_absolute_difference_as_percent_of_the_mean_size": 21.9, "mean_absolute_difference_in_changes_between_members_as_percent_of_their_mean_size": 62.4}}}, {"quantity": "the film's energy over the compound's usual crystal, in meV per cation", "methods_and_checks": ["Single points, in VASP unless another code is named, on r²SCAN+rVV10 structures that the learned potential PET-MAD searched, at 0 K with static nuclei. One-shot HSE06 is HSE06's energy and levels on r²SCAN+rVV10's orbitals, without self-consistency. r²SCAN+rVV10's bare surface energies, as means over Wulff shapes, against 17 measured on oxides, nearly all by calorimetry on powders: 28% off on average (our mark is 25%), and 7 are too large in size; the changes between them are 79% off (mark 50%), and 37 of 49 go the right way. This missed our marks. The measurements disagree too: monoclinic ZrO2 has 3.45 J/m² by its heat of solution (Radha et al., 2009), and 1.93 by that of adsorbing water (Drazin and Castro, 2015). r²SCAN+rVV10's shifts of the outer atoms, against 18 from diffraction on TiO2, Al2O3, MgO and ZnO: 64% off on average (our mark is 40%), and 12 are too large in size; 16 of 18 have the right sign. This missed our marks. A search with twice the effort, from another seed, found a lower form, by over 0.02 J/m², in 0 of 40 bare films that keep their phase. The largest gain was 0.00 J/m², or 0% of their mean surface energy. The records give the forms so found, but a film with no such start may have missed as much."], "members": [{"member": "HfO2", "r²SCAN+rVV10": 1158.7, "r²SCAN": 1018.4, "PBEsol": 956.5, "LDA": 1100.3, "one-shot HSE06": 950.9, "HSE06": 948.2}, {"member": "ZrO2", "r²SCAN+rVV10": 1049.6, "r²SCAN": 918.2, "PBEsol": 887.1, "LDA": 1021.7, "one-shot HSE06": 882.1, "HSE06": 879.7}, {"member": "Hf0.5Zr0.5O2", "r²SCAN+rVV10": 1103.5, "r²SCAN": 967.8, "PBEsol": 921.8, "LDA": 1060.1, "one-shot HSE06": 915.8, "HSE06": 913.0}], "agreement": {"margin": 3.0, "all methods": {"on_each_member's_sign": {"agree": 3, "disagree": 0}, "on_each_pair's_order": {"agree": 3, "disagree": 0}}, "r²SCAN against r²SCAN+rVV10": {"on_each_member's_sign": {"agree": 3, "disagree": 0}, "on_each_pair's_order": {"agree": 3, "disagree": 0}, "mean_difference": -136.0, "mean_absolute_difference_as_percent_of_the_mean_size": 12.3, "mean_absolute_difference_in_changes_between_members_as_percent_of_their_mean_size": 8.2}, "PBEsol against r²SCAN+rVV10": {"on_each_member's_sign": {"agree": 3, "disagree": 0}, "on_each_pair's_order": {"agree": 3, "disagree": 0}, "mean_difference": -182.0, "mean_absolute_difference_as_percent_of_the_mean_size": 16.5, "mean_absolute_difference_in_changes_between_members_as_percent_of_their_mean_size": 36.4}, "LDA against r²SCAN+rVV10": {"on_each_member's_sign": {"agree": 3, "disagree": 0}, "on_each_pair's_order": {"agree": 3, "disagree": 0}, "mean_difference": -43.2, "mean_absolute_difference_as_percent_of_the_mean_size": 3.9, "mean_absolute_difference_in_changes_between_members_as_percent_of_their_mean_size": 28.0}, "one-shot HSE06 against r²SCAN+rVV10": {"on_each_member's_sign": {"agree": 3, "disagree": 0}, "on_each_pair's_order": {"agree": 3, "disagree": 0}, "mean_difference": -188.0, "mean_absolute_difference_as_percent_of_the_mean_size": 17.0, "mean_absolute_difference_in_changes_between_members_as_percent_of_their_mean_size": 36.9}, "HSE06 against r²SCAN+rVV10": {"on_each_member's_sign": {"agree": 3, "disagree": 0}, "on_each_pair's_order": {"agree": 3, "disagree": 0}, "mean_difference": -190.0, "mean_absolute_difference_as_percent_of_the_mean_size": 17.2, "mean_absolute_difference_in_changes_between_members_as_percent_of_their_mean_size": 37.2}}}, {"quantity": "the film's gap, in eV", "methods_and_checks": ["Single points, in VASP unless another code is named, on r²SCAN+rVV10 structures that the learned potential PET-MAD searched, at 0 K with static nuclei. One-shot HSE06 is HSE06's energy and levels on r²SCAN+rVV10's orbitals, without self-consistency. The crystals' ionisation energies in HSE06, one-shot or self-consistent, against 9 from photoemission on oxides and GaN: 7% off on average (our mark is 10%), and 3 are too large in size; the changes between them are 71% off (mark 50%), and 24 of 27 go the right way. This missed our marks. A search with twice the effort, from another seed, found a lower form, by over 0.02 J/m², in 0 of 40 bare films that keep their phase. The largest gain was 0.00 J/m², or 0% of their mean surface energy. The records give the forms so found, but a film with no such start may have missed as much. One-shot gaps are wider than self-consistent ones by 10% in TiO2, 32% in CeO2, and within 5% of them in our other compounds that had both."], "members": [{"member": "HfO2", "r²SCAN+rVV10": 4.97, "one-shot HSE06": 6.24, "HSE06": 6.09}, {"member": "ZrO2", "r²SCAN+rVV10": 4.34, "one-shot HSE06": 5.58, "HSE06": 5.46}, {"member": "Hf0.5Zr0.5O2", "r²SCAN+rVV10": 4.48, "one-shot HSE06": 5.71, "HSE06": 5.59}], "agreement": {"margin": 0.05, "all methods": {"on_each_member's_sign": {"agree": 3, "disagree": 0}, "on_each_pair's_order": {"agree": 3, "disagree": 0}}, "one-shot HSE06 against r²SCAN+rVV10": {"on_each_member's_sign": {"agree": 3, "disagree": 0}, "on_each_pair's_order": {"agree": 3, "disagree": 0}, "mean_difference": 1.25, "mean_absolute_difference_as_percent_of_the_mean_size": 27.1, "mean_absolute_difference_in_changes_between_members_as_percent_of_their_mean_size": 6.3}, "HSE06 against r²SCAN+rVV10": {"on_each_member's_sign": {"agree": 3, "disagree": 0}, "on_each_pair's_order": {"agree": 3, "disagree": 0}, "mean_difference": 1.12, "mean_absolute_difference_as_percent_of_the_mean_size": 24.3, "mean_absolute_difference_in_changes_between_members_as_percent_of_their_mean_size": 1.6}}}, {"quantity": "the crystal's ionisation energy through the film's faces, as their mean, in eV", "methods_and_checks": ["Single points, in VASP unless another code is named, on r²SCAN+rVV10 structures that the learned potential PET-MAD searched, at 0 K with static nuclei. One-shot HSE06 is HSE06's energy and levels on r²SCAN+rVV10's orbitals, without self-consistency. The crystals' ionisation energies in HSE06, one-shot or self-consistent, against 9 from photoemission on oxides and GaN: 7% off on average (our mark is 10%), and 3 are too large in size; the changes between them are 71% off (mark 50%), and 24 of 27 go the right way. This missed our marks. A search with twice the effort, from another seed, found a lower form, by over 0.02 J/m², in 0 of 40 bare films that keep their phase. The largest gain was 0.00 J/m², or 0% of their mean surface energy. The records give the forms so found, but a film with no such start may have missed as much. One-shot gaps are wider than self-consistent ones by 10% in TiO2, 32% in CeO2, and within 5% of them in our other compounds that had both."], "members": [{"member": "HfO2", "r²SCAN+rVV10": 7.73, "one-shot HSE06": 8.44, "HSE06": 8.41}, {"member": "ZrO2", "r²SCAN+rVV10": 7.61, "one-shot HSE06": 8.33, "HSE06": 8.31}, {"member": "Hf0.5Zr0.5O2", "r²SCAN+rVV10": 7.68, "one-shot HSE06": 8.39, "HSE06": 8.35}], "agreement": {"margin": 0.05, "all methods": {"on_each_member's_sign": {"agree": 3, "disagree": 0}, "on_each_pair's_order": {"agree": 1, "disagree": 0, "too_close_to_tell": 2}}, "one-shot HSE06 against r²SCAN+rVV10": {"on_each_member's_sign": {"agree": 3, "disagree": 0}, "on_each_pair's_order": {"agree": 2, "disagree": 0, "too_close_to_tell": 1}, "mean_difference": 0.713, "mean_absolute_difference_as_percent_of_the_mean_size": 9.3, "mean_absolute_difference_in_changes_between_members_as_percent_of_their_mean_size": 8.3}, "HSE06 against r²SCAN+rVV10": {"on_each_member's_sign": {"agree": 3, "disagree": 0}, "on_each_pair's_order": {"agree": 1, "disagree": 0, "too_close_to_tell": 2}, "mean_difference": 0.683, "mean_absolute_difference_as_percent_of_the_mean_size": 8.9, "mean_absolute_difference_in_changes_between_members_as_percent_of_their_mean_size": 25.0}}}, {"quantity": "the mean surface stress, in N/m", "methods_and_checks": ["Single points, in VASP unless another code is named, on r²SCAN+rVV10 structures that the learned potential PET-MAD searched, at 0 K with static nuclei. One-shot HSE06 is HSE06's energy and levels on r²SCAN+rVV10's orbitals, without self-consistency. It hasn't been checked against measurements. A search with twice the effort, from another seed, found a lower form, by over 0.02 J/m², in 0 of 40 bare films that keep their phase. The largest gain was 0.00 J/m², or 0% of their mean surface energy. The records give the forms so found, but a film with no such start may have missed as much."], "members": [{"member": "HfO2", "r²SCAN+rVV10": 6.0}, {"member": "ZrO2", "r²SCAN+rVV10": 5.15}, {"member": "Hf0.5Zr0.5O2", "r²SCAN+rVV10": 5.56}]}]}